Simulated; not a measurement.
{"material": "amorphous SiO₂/largely crystalline HfO₂ with an oxide layer of 75% Zr and 25% Ta", "family": "dipole layers between amorphous silica and largely crystalline hafnia", "design": {"dopant": "Zr", "codopant": "Ta", "share": 25}, "added_cations_1e14_per_cm2": {"Ta": 1.81, "Zr": 5.44}, "method": "Learned potentials made this structure. NEP89 quenched the two films, and PET-MAD relaxed them, and then, with every mass set to 25 u, melted the middle of the stack at 5000 K, held it at 3200 K for 4.5 ps, cooled it to 1400 K in 9 ps and then to 100 K, and relaxed it. r²SCAN at 500 eV (PAW, Γ point, dipole correction) then relaxed it for up to 12 steps, towards 0.12 eV/Å. Atoms tagged 0 stayed where the potentials put them, and those tagged 2 moved as one body. The undoped stacks' and crystalline oxides' values were calculated beforehand in the DFT code, with the same PAW files. A threshold shift is the vacuum step of a blank, which is the same stack with a layer of HfO₂, less this stack's.", "check_against_measurements": "This method missed its check: for six elements, differences between mean shifts were 0.32 V off, where 0.25 was allowed and predicting no change gives 0.44. That supports a large change's direction, and not its size. The other quantities are unchecked. No measured shift was compared for Zr.", "limits": "There is no silicon channel, gate metal or fixed charge, and the layer was put at the interface by hand. The potentials have no explicit long-range electrostatics. PET-MAD's energies favour large dipoles more than r²SCAN's do, so it probably exaggerates differences between layers. The slab's free faces can set its gap. The melt's height is fixed by an assumed volume for each oxide, which the added thickness mostly repeats.", "note": "This is one small glass. Its step scatters from glass to glass by 0.6 to 1.2 V, depending on the layer, so only the mean of many is a prediction. A state's shares are as the DFT code divides it among the atoms, and another division would give other shares.", "zero_of_the_shifts": "The blank only adds HfO₂ to HfO₂, which should shift nothing, yet its vacuum step lies 0.26 ± 0.05 V from that of the stack with no layer, for an unknown cause. So the zero of these shifts is unsure by about that much, and those from the blank were mostly more negative than the measured ones. This layer's mean shift is negative from the blank and positive from the stack with no layer, so the calculation doesn't show which way it moves a threshold.", "threshold_shift_of_all_cells_V": {"mean": -0.126, "standard_error": 0.059, "cells": 127, "mean_from_the_stack_with_no_layer": 0.139}, "r2SCAN": {"vacuum_step_hafnia_less_silica_eV": -1.828, "slab_gap_eV": 3.99, "highest_filled_state_shares": {"O": 0.95, "Si": 0.0, "Hf": 0.02, "Zr": 0.02, "Ta": 0.0}, "lowest_empty_state_shares": {"O": 0.32, "Si": 0.0, "Hf": 0.12, "Zr": 0.03, "Ta": 0.53}, "threshold_shift_V": 0.139, "largest_force_left_eV_per_angstrom": 0.106, "dopants": {"Ta": {"effective_coordination_number": 5.01, "oxygen_bond_angstrom": 1.946, "share_of_its_oxygens_on_Si": 0.09, "share_of_its_oxygens_on_Hf": 0.82}, "Zr": {"effective_coordination_number": 5.27, "oxygen_bond_angstrom": 2.091, "share_of_its_oxygens_on_Si": 0.32, "share_of_its_oxygens_on_Hf": 0.6}}, "Si_O_Si_bridges": 44, "oxygens_on_one_Si": 9, "O_O_bonds": 0}, "structure_from_the_learned_potentials": {"cell_angstrom": [10.5, 10.5, 29.0], "elements": "O O O O O O O O O Si O O Si Si O Si Si Si O O O O O O O Si O O O O O Si O O O O O O O O O O Si Si Si O Si O O O Si O O O Si Si O O Si Si Si O Si O Si Si O O Si O Si Si O Hf O O O O O O O Hf Hf O O O Hf Hf O Hf O O O Hf Hf O Hf O O O Hf O O O O O O Hf O O O O Hf O O Hf O Hf Hf O O O O Hf O Hf O O O O O Hf O Hf Hf O Hf Hf O Hf O Hf O O O O O O Zr O O O Zr O O O O O Zr Zr O Ta O O Zr O Ta O Zr", "tags": "1001000100101011101011011101100011011110001100100000001011101111101100002221211212211121211222111111121212112122211111221221121112222212212221221111111111111111111111111", "positions_angstrom": [[2.299, 2.606, 9.976], [7.977, 2.748, 6.735], [0.426, 9.484, 7.317], [2.898, 9.62, 12.292], [2.584, 2.646, 5.607], [4.185, 0.449, 6.069], [9.515, 9.741, 5.13], [1.42, 5.717, 9.611], [2.039, 4.202, 7.634], [7.746, 1.691, 7.93], [0.13, 9.698, 12.241], [6.371, 1.012, 7.474], [2.499, 1.089, 9.381], [0.568, 9.525, 5.691], [5.802, 3.94, 12.727], [5.28, 4.974, 9.586], [1.369, 5.882, 11.201], [9.56, 9.828, 8.105], [6.417, 10.088, 10.088], [1.297, 8.131, 5.193], [8.516, 6.138, 10.01], [4.022, 0.542, 9.559], [8.597, 4.931, 5.493], [8.691, 8.184, 11.703], [7.522, 1.999, 9.518], [2.277, 2.919, 11.561], [0.085, 3.268, 6.105], [4.379, 7.501, 13.004], [5.475, 5.947, 10.87], [8.351, 9.051, 7.35], [9.152, 0.88, 7.935], [5.559, 10.349, 6.727], [3.68, 2.502, 12.247], [9.432, 0.683, 14.58], [2.138, 6.81, 7.369], [1.603, 0.215, 10.431], [9.716, 9.376, 9.636], [6.124, 1.605, 11.714], [1.878, 4.46, 11.835], [9.245, 4.48, 8.077], [2.243, 1.184, 7.76], [7.773, 6.522, 7.445], [8.824, 6.565, 11.542], [0.101, 2.182, 19.224], [9.147, 3.828, 6.569], [1.614, 5.299, 5.311], [5.166, 2.9, 11.711], [8.038, 7.598, 5.108], [1.598, 0.23, 5.358], [6.657, 4.666, 8.704], [1.607, 3.85, 6.115], [4.051, 5.562, 8.627], [10.165, 6.702, 6.473], [6.602, 9.758, 5.587], [7.124, 0.918, 10.673], [1.216, 6.734, 6.034], [1.257, 1.838, 12.319], [9.261, 2.077, 20.138], [4.945, 9.702, 9.519], [2.69, 1.112, 6.19], [3.5, 8.198, 11.818], [2.301, 7.137, 11.531], [9.366, 9.553, 11.194], [4.311, 8.518, 10.424], [1.571, 0.073, 12.178], [8.066, 5.465, 8.625], [4.926, 3.51, 10.218], [8.458, 0.371, 11.425], [8.619, 6.443, 6.072], [5.19, 9.317, 7.958], [2.451, 5.576, 8.382], [8.099, 9.102, 5.738], [5.555, 3.98, 22.075], [4.086, 7.481, 23.462], [2.79, 2.234, 23.837], [4.955, 3.9, 17.316], [5.232, 9.23, 23.888], [6.917, 5.742, 20.158], [7.779, 5.971, 12.586], [8.085, 3.982, 21.885], [4.536, 5.28, 14.633], [6.672, 5.73, 22.366], [1.421, 2.234, 22.362], [8.268, 0.621, 17.931], [4.246, 5.508, 19.631], [7.489, 5.312, 15.796], [1.422, 9.232, 22.36], [5.836, 5.525, 18.228], [10.483, 2.23, 23.889], [8.011, 0.397, 16.003], [6.228, 7.467, 14.834], [2.791, 9.235, 23.835], [2.789, 5.737, 23.836], [4.085, 0.481, 23.465], [8.368, 3.967, 19.856], [0.372, 0.761, 18.612], [5.562, 1.848, 17.015], [6.835, 2.443, 20.303], [1.373, 2.643, 20.156], [4.46, 8.825, 19.812], [3.776, 0.183, 19.701], [2.836, 7.482, 21.878], [1.9, 9.218, 20.206], [5.23, 5.73, 23.888], [2.228, 4.239, 18.079], [8.04, 5.734, 23.841], [5.576, 0.711, 18.735], [2.579, 0.258, 15.947], [0.305, 3.983, 22.076], [7.154, 9.198, 20.227], [0.306, 7.483, 22.075], [10.484, 9.232, 23.888], [9.336, 7.482, 23.468], [1.751, 5.606, 20.28], [9.514, 5.742, 19.643], [4.072, 7.281, 15.349], [1.74, 7.366, 18.341], [0.664, 5.617, 18.446], [4.084, 3.98, 23.466], [8.086, 0.482, 21.883], [9.715, 8.476, 19.034], [8.042, 2.234, 23.842], [8.087, 7.481, 21.883], [0.843, 9.364, 18.415], [2.839, 10.468, 17.993], [6.673, 2.233, 22.368], [3.914, 2.343, 19.805], [6.086, 0.258, 15.942], [10.076, 3.5, 18.325], [2.835, 0.483, 21.879], [5.557, 0.483, 22.075], [9.338, 0.481, 23.466], [0.307, 0.482, 22.071], [1.421, 5.734, 22.362], [3.135, 7.409, 19.819], [5.232, 2.231, 23.892], [6.673, 9.232, 22.365], [7.521, 0.647, 19.705], [5.559, 7.481, 22.074], [9.335, 3.982, 23.469], [8.041, 9.235, 23.84], [8.174, 7.48, 19.693], [2.833, 3.983, 21.881], [10.483, 5.733, 23.89], [9.336, 7.039, 14.656], [7.399, 2.431, 16.151], [10.213, 5.618, 16.684], [9.738, 3.797, 14.735], [5.812, 5.886, 12.877], [7.432, 4.172, 18.154], [2.396, 6.014, 15.931], [1.142, 1.764, 16.108], [0.634, 5.726, 14.836], [7.406, 7.079, 17.793], [4.733, 6.79, 17.172], [1.232, 7.555, 14.202], [1.498, 0.152, 14.011], [10.381, 6.093, 11.847], [0.438, 2.138, 14.406], [10.463, 9.023, 14.615], [1.789, 3.918, 14.561], [3.032, 3.936, 19.784], [3.841, 1.955, 15.963], [0.87, 9.445, 16.361], [8.705, 3.931, 16.458], [8.635, 8.978, 15.922], [7.772, 7.19, 15.801], [3.587, 9.145, 15.48], [3.381, 4.192, 15.82]]}, "structure_after_r2SCAN": {"cell_angstrom": [10.5, 10.5, 29.0], "elements": "O O O O O O O O O Si O O Si Si O Si Si Si O O O O O O O Si O O O O O Si O O O O O O O O O O Si Si Si O Si O O O Si O O O Si Si O O Si Si Si O Si O Si Si O O Si O Si Si O Hf O O O O O O O Hf Hf O O O Hf Hf O Hf O O O Hf Hf O Hf O O O Hf O O O O O O Hf O O O O Hf O O Hf O Hf Hf O O O O Hf O Hf O O O O O Hf O Hf Hf O Hf Hf O Hf O Hf O O O O O O Zr O O O Zr O O O O O Zr Zr O Ta O O Zr O Ta O Zr", "tags": "1001000100101011101011011101100011011110001100100000001011101111101100002221211212211121211222111111121212112122211111221221121112222212212221221111111111111111111111111", "positions_angstrom": [[2.446, 2.716, 9.887], [7.977, 2.748, 6.735], [0.426, 9.484, 7.317], [2.916, 9.762, 12.178], [2.584, 2.646, 5.607], [4.185, 0.449, 6.069], [9.515, 9.741, 5.13], [1.362, 5.754, 9.557], [2.039, 4.202, 7.634], [7.746, 1.691, 7.93], [0.171, 9.875, 12.183], [6.371, 1.012, 7.474], [2.57, 1.181, 9.341], [0.568, 9.525, 5.691], [5.827, 4.03, 12.766], [5.293, 5.007, 9.584], [1.407, 5.975, 11.13], [9.56, 9.828, 8.105], [6.428, 10.129, 10.095], [1.297, 8.131, 5.193], [8.568, 6.15, 9.998], [4.077, 0.612, 9.538], [8.597, 4.931, 5.493], [8.785, 8.225, 11.671], [7.522, 2.031, 9.51], [2.384, 3.057, 11.457], [0.085, 3.268, 6.105], [4.327, 7.601, 12.916], [5.506, 6.01, 10.837], [8.351, 9.051, 7.35], [9.152, 0.88, 7.935], [5.559, 10.349, 6.727], [3.714, 2.558, 12.24], [9.55, 1.048, 14.36], [2.138, 6.81, 7.369], [1.613, 0.359, 10.362], [9.768, 9.395, 9.627], [6.172, 1.669, 11.747], [2.083, 4.618, 11.722], [9.245, 4.48, 8.077], [2.243, 1.184, 7.76], [7.773, 6.522, 7.445], [8.878, 6.605, 11.522], [0.268, 2.592, 18.941], [9.147, 3.828, 6.569], [1.614, 5.299, 5.311], [5.22, 2.972, 11.752], [8.038, 7.598, 5.108], [1.598, 0.23, 5.358], [6.657, 4.666, 8.704], [1.607, 3.85, 6.115], [4.051, 5.562, 8.627], [10.165, 6.702, 6.473], [6.602, 9.758, 5.587], [7.128, 0.964, 10.674], [1.216, 6.734, 6.034], [1.251, 2.065, 12.138], [9.444, 2.486, 19.872], [4.967, 9.755, 9.499], [2.69, 1.112, 6.19], [3.471, 8.319, 11.736], [2.251, 7.296, 11.407], [9.403, 9.616, 11.167], [4.317, 8.564, 10.364], [1.617, 0.262, 12.073], [8.066, 5.465, 8.625], [4.975, 3.558, 10.255], [8.462, 0.4, 11.406], [8.619, 6.443, 6.072], [5.19, 9.317, 7.958], [2.451, 5.576, 8.382], [8.099, 9.102, 5.738], [5.759, 4.397, 21.776], [4.289, 7.898, 23.164], [2.994, 2.651, 23.539], [5.044, 4.263, 17.16], [5.436, 9.648, 23.589], [7.089, 6.147, 19.875], [7.82, 6.035, 12.559], [8.289, 4.399, 21.586], [4.636, 5.54, 14.578], [6.876, 6.148, 22.067], [1.625, 2.651, 22.064], [8.448, 1.023, 17.644], [4.417, 5.905, 19.403], [7.544, 5.685, 15.554], [1.626, 9.65, 22.062], [5.969, 5.904, 17.968], [10.687, 2.648, 23.59], [8.093, 0.776, 15.732], [6.282, 7.797, 14.584], [2.995, 9.652, 23.536], [2.993, 6.154, 23.538], [4.289, 0.898, 23.166], [8.553, 4.372, 19.564], [0.562, 1.158, 18.376], [5.681, 2.232, 16.772], [7.017, 2.861, 20.009], [1.538, 3.084, 19.863], [4.654, 9.224, 19.553], [3.945, 0.565, 19.435], [3.039, 7.9, 21.579], [2.098, 9.62, 19.929], [5.434, 6.147, 23.589], [2.37, 4.628, 17.786], [8.244, 6.15, 23.543], [5.746, 1.103, 18.496], [2.729, 0.605, 15.696], [0.509, 4.4, 21.777], [7.352, 9.611, 19.938], [0.51, 7.9, 21.776], [10.688, 9.649, 23.589], [9.54, 7.899, 23.169], [1.916, 6.007, 19.971], [9.679, 6.156, 19.33], [4.087, 7.598, 15.154], [1.918, 7.784, 18.06], [0.832, 6.051, 18.136], [4.288, 4.397, 23.167], [8.289, 0.899, 21.585], [9.869, 8.858, 18.716], [8.246, 2.651, 23.544], [8.291, 7.898, 21.585], [1.006, 9.76, 18.17], [3.018, 10.85, 17.725], [6.877, 2.65, 22.069], [4.074, 2.732, 19.538], [6.168, 0.627, 15.722], [10.225, 3.888, 18.034], [3.039, 0.9, 21.58], [5.761, 0.9, 21.777], [9.542, 0.898, 23.168], [0.51, 0.899, 21.773], [1.624, 6.151, 22.063], [3.339, 7.807, 19.508], [5.436, 2.648, 23.594], [6.877, 9.649, 22.066], [7.692, 1.056, 19.412], [5.763, 7.898, 21.776], [9.539, 4.399, 23.171], [8.245, 9.652, 23.542], [8.33, 7.879, 19.394], [3.037, 4.4, 21.583], [10.686, 6.15, 23.592], [9.416, 7.4, 14.422], [7.489, 2.806, 15.892], [10.285, 5.99, 16.428], [9.827, 4.137, 14.497], [5.842, 5.999, 12.839], [7.572, 4.561, 17.891], [2.441, 6.354, 15.732], [1.307, 2.128, 15.87], [0.706, 6.064, 14.582], [7.514, 7.477, 17.52], [4.807, 7.186, 16.999], [1.333, 7.898, 14.027], [1.601, 0.454, 13.831], [10.443, 6.115, 11.865], [0.539, 2.488, 14.189], [10.545, 9.343, 14.447], [1.869, 4.272, 14.346], [3.209, 4.331, 19.49], [3.965, 2.329, 15.728], [1.01, 9.824, 16.142], [8.787, 4.315, 16.195], [8.705, 9.349, 15.675], [7.832, 7.565, 15.537], [3.723, 9.486, 15.233], [3.39, 4.475, 15.697]]}, "run_times": ["melt and quench of 2 cells with the learned potential PET-MAD, 64 runs (169 atoms): 3,575 to 5,745 s each on 4 vCPUs (AMD EPYC).", "r²SCAN relaxation, 128 runs (169 atoms): 101 to 1,097 s each on 16 vCPUs (AMD EPYC, Intel Xeon).", "HSE06 single point, 4 runs (169 atoms): 649 to 826 s each on 16 vCPUs (AMD EPYC, Intel Xeon)."]}